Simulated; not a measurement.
{"formula": "V3Pd", "space_group": "Pm-3n", "property": "plasma frequency and Fermi velocity", "method": {"name": "r²SCAN", "program": "The DFT code and BoltzTraP2 26.3.1", "known_error": "In our tests on 28 metals, its plasma frequencies missed the measured ones by 13% in the median and were mostly too high, most of all in the magnets Fe and FeSn, at 1.7 and 2.6 times the measured."}, "notes": ["BoltzTraP2 interpolated the bands from 285 irreducible k-points. The sums over the Fermi surface are at 300 K, without spin–orbit coupling, averaged over magnetic domains. The plasma frequency is Drude's, unscreened. All electrons are taken to have one mean free path λ, which isn't calculated. Correlations that make electrons heavier are left out.", "These are the figures of the magnetic order that is given, and can change much with that order.", "The remaining notes are on the crystal's structure and ground state.", "r²SCAN can give a metal moments that are too large, or that the real one lacks, and can choose the wrong order."], "caution": "The crystal's structure or ground state is in some doubt; see the notes after the results.", "values": {"plasma_frequency_eV": 2.42, "rms_fermi_velocity_1e5_m_per_s": 1.95, "resistivity_times_mean_free_path_1e-16_ohm_m2": 17.9}, "structure": {"cell": {"a": 4.799}, "sites": [["V", "6c", 0.25, 0, 0.5], ["Pd", "2a", 0, 0, 0]], "relaxed_in": "r²SCAN", "starting_structure": "a measured one from the Crystallography Open Database"}, "ground_state": {"method": "r²SCAN", "program": "dft", "energy_above_hull_meV_per_atom": 4, "magnetic_order": "antiferromagnetic"}, "notes_on_the_results": {"notes": ["The remaining notes are on the crystal's structure and ground state.", "Learned potentials relaxed some other structures of this formula and put them higher, and DFT didn't calculate them, so one may still be lower."]}, "run_times": {"this_property": ["r²SCAN single point with band energies, 3 runs (8 atoms, 864 k-points, spin-polarised): from 35 s (bands at 123 k-points) to 64 s (bands at 285 k-points) on 16 vCPUs (AMD EPYC), summing to 2.4 min.", "BoltzTraP2, band interpolation and Boltzmann transport, 2 runs (8 atoms): 7 s (14 bands, 123 irreducible k-points) and 8 s (18 bands, 285 irreducible k-points) on 4 vCPUs (AMD EPYC).", "Together these used 39 vCPU-minutes."]}}